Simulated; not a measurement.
{"formula": "Ag2SiS3", "space_group": "Cmc2_1", "property": "Seebeck coefficient against doping and temperature", "of": {"carriers": "holes"}, "method": {"name": "Boltzmann equation at a constant relaxation time, on HSE06's bands with spin–orbit coupling, as our own script fitted them to its levels and r²SCAN's", "program": "The DFT code and BoltzTraP2 26.3.1", "known_error": "In our only tests with gaps over 1 eV in r²SCAN, on three oxides and TiCoSb, whose gaps reach 2.2 eV, it fell short of all 14 measured coefficients, typically by a third."}, "notes": ["BoltzTraP2 interpolated the bands from 218 k-points that symmetry leaves distinct, and misses further points near the edges by about 1 meV.", "Each mass is that of one parabolic band with as many holes and the same conductivity or Seebeck coefficient.", "The values without an axis are for grains of all orientations side by side.", "While one sign of carrier conducts, the coefficient depends on how the relaxation time changes with energy, and not on its length. The second set of values has scattering in proportion to the density of states, which in doped crystals missed measurements by more, nearly always falling short, and sometimes had the wrong sign.", "The highest power factor is sought among the dopings of 10¹⁷ to 10²¹ per cm³ that give the coefficient the carriers' own sign, and leave the Fermi level within 0.5 eV of the gap.", "Doping only moves the Fermi level in the static crystal's bands, which is crude at 10²¹ per cm³. Phonon drag and polarons are left out, and whether the crystal can be so doped or so heated isn't calculated.", "The remaining notes are on the crystal's structure and ground state.", "r²SCAN puts Cu's and Ag's filled d levels too high, so such a compound's gap is typically 0.6 to 1.1 eV too narrow, and can close."], "caution": "The crystal's structure or ground state is in some doubt; see the notes after the results.", "values": {"net_doping_per_cm3": [1e+18, 1e+19, 1e+20, 1e+21], "seebeck_coefficient_microvolt_per_K": {"300 K": [544, 346, 156, 40], "600 K": [623, 425, 231, 85], "900 K": [679, 481, 286, 122]}, "seebeck_coefficient_with_scattering_by_density_of_states_microvolt_per_K": {"300 K": [515, 318, 132, -4], "600 K": [585, 387, 192, 14], "900 K": [624, 426, 229, 42]}, "seebeck_coefficient_by_axis_microvolt_per_K": {"a": {"300 K": [539, 342, 151, 34], "600 K": [615, 417, 223, 72], "900 K": [666, 468, 272, 104]}, "b": {"300 K": [580, 382, 186, 47], "600 K": [657, 459, 262, 100], "900 K": [712, 513, 317, 145]}, "c": {"300 K": [543, 346, 156, 51], "600 K": [627, 430, 237, 107], "900 K": [695, 497, 304, 149]}}, "conductivity_over_relaxation_time_1e18_per_ohm_m_s": {"300 K": [0.029, 0.29, 2.9, 25], "600 K": [0.028, 0.28, 2.8, 23], "900 K": [0.025, 0.25, 2.4, 20]}, "conductivity_over_relaxation_time_by_axis_1e18_per_ohm_m_s": {"a": {"300 K": [0.062, 0.62, 6.0, 46], "600 K": [0.057, 0.57, 5.5, 41], "900 K": [0.048, 0.48, 4.7, 35]}, "b": {"300 K": [0.0089, 0.091, 1.0, 14], "600 K": [0.011, 0.11, 1.2, 13], "900 K": [0.012, 0.12, 1.2, 12]}, "c": {"300 K": [0.016, 0.16, 1.6, 14], "600 K": [0.015, 0.15, 1.5, 14], "900 K": [0.014, 0.14, 1.4, 13]}}, "fermi_level_below_the_valence_band_top_eV": {"300 K": [-0.1, -0.04, 0.03, 0.25], "600 K": [-0.26, -0.14, 0.0, 0.22], "900 K": [-0.43, -0.25, -0.07, 0.18]}, "conductivity_mass_in_electron_masses": {"300 K": [0.97, 0.97, 0.97, 1.1], "600 K": [1.0, 1.0, 1.0, 1.2], "900 K": [1.1, 1.1, 1.2, 1.4]}, "seebeck_mass_in_electron_masses": {"300 K": [1.5, 1.5, 1.4, 1.3], "600 K": [1.4, 1.4, 1.3, 1.5], "900 K": [1.4, 1.4, 1.4, 1.5]}, "highest_power_factor_over_relaxation_time_1e10_W_per_m_K2_s": {"300 K": 7.1, "600 K": 17, "900 K": 30}, "doping_at_that_power_factor_per_cm3": {"300 K": 1e+20, "600 K": 3e+20, "900 K": 7e+20}, "seebeck_coefficient_at_that_power_factor_microvolt_per_K": {"300 K": 153, "600 K": 144, "900 K": 144}, "gap_of_these_bands_eV": 2.35}, "structure": {"cell": {"a": 11.546, "b": 7.055, "c": 6.28}, "sites": [["Ag", "8b", 0.1482, 0.1353, 0], ["Si", "4a", 0, 0.3463, 0.472], ["S", "4a", 0, 0.3707, 0.8288], ["S", "8b", 0.1537, 0.2077, 0.3953]], "relaxed_in": "r²SCAN", "starting_structure": "a calculated one from the Open Quantum Materials Database"}, "ground_state": {"method": "r²SCAN", "program": "dft", "energy_above_hull_meV_per_atom": 12, "magnetic_order": "none"}, "notes_on_the_results": {"notes": ["The bands are r²SCAN's, corrected by a fit to HSE06's own levels at 38 k-points. Near the edges the fit misses a point that is left out of it by about 2 meV, on average.", "The bands have a gap of 2.35 eV, against a gap of 1.68 eV in r²SCAN with spin–orbit coupling.", "Within 0.3 eV of their top, the valence bands have maxima at the zone-boundary point k = (1, 0, 0) (one valley), at a point near k = (1, 0, 0.28) (2 valleys, 0.27 eV lower) and at a point near k = (0, 0.03, 0.38) (2 valleys, 0.28 eV lower). Here k is in the reciprocal axes of the conventional cell. Valleys with a barrier of under 15 meV between them count as one.", "The remaining notes are on the crystal's structure and ground state.", "Another structure of this formula, one from the Materials Project in space group P2_1/c, lies 9 meV per atom below the crystal."]}, "run_times": {"this_property": ["r²SCAN+SOC single point with band energies, 7 runs (12 atoms, 36 k-points): from 9 s (bands at 8 k-points) to 47 s (bands at 115 k-points) on 16 vCPUs (AMD EPYC), summing to 2.3 min.", "Gaussian-process model of a hybrid's correction to the bands, 3 runs: 1 to 2 s each on 4 vCPUs (AMD EPYC), summing to 5 s.", "HSE06+SOC single point with band energies, 3 runs (12 atoms, 3×3×3 k-mesh, light settings): from 99 s (bands at 9 k-points) to 2.1 min (bands at 12 k-points) on 16 vCPUs (AMD EPYC), summing to 5.5 min.", "BoltzTraP2, band interpolation and Boltzmann transport (12 atoms, 16 bands, 218 irreducible k-points): 11 s on 4 vCPUs (AMD EPYC).", "BoltzTraP2, band interpolation and search for valleys (12 atoms, 16 bands, 218 irreducible k-points): 8 s on 4 vCPUs (AMD EPYC).", "Together these used 2.1 vCPU-hours."]}}